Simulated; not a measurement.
{"what": "The passage of one Mn atom through graphene with a divacancy whose 4 rim atoms are replaced by O.", "series": ["Metals through graphene with a divacancy whose 4 rim atoms are replaced by O (the metal changes)", "Mn through openings in graphene (the opening changes)"], "method": "Plane-wave PAW DFT in our DFT code, with a smooth cutoff about 540 eV, Gaussian smearing of 0.05 eV, a dipole correction and a search for lower electronic states at each minimum and top. Structures, and every value that names no other method, are from r²SCAN+rVV10 on a shifted 2×2 k-mesh, at its own lattice constant. The values of HSE06+rVV10, rev-vdW-DF2, RPBE are single points at those structures, and not their own minima or saddles. HSE06's rVV10 has our DFT code's own fitted damping. RPBE has no dispersion. Each value under energies includes the change that r²SCAN+rVV10 gave on a shifted 4×4 k-mesh. The periodic cell is neutral, with one guest, and the sheet free-standing, with no substrate, metal film or field. Energies are static, with no zero-point or thermal terms, and with collinear spin and no spin–orbit coupling.", "search": "The learned potential PET-MAD-S 1.6 proposed the structures: it dropped the atom on up to ten spots of each face (or of one, where they're alike) and put it at 16 random places in the sheet, all within 2.5 Å of the defect's middle, and relaxed 7 ways through, of which 2 had their minima relaxed in DFT. The minima and tops given here were then relaxed in r²SCAN+rVV10, with every atom free and the cell fixed, the tops by a climbing elastic band. The atom was also dropped into the widest channel, and straight over the potential's best landing, in r²SCAN+rVV10 itself. The path is the lowest over all those hops, which may be joined through copies by symmetry. Hops that looked far lower than the highest weren't climbed. No path was tried on which the atom stays behind in place of one of the sheet's, so a lower route may exist. The landings and the path were chosen on the coarser k-mesh. In choosing the deepest minimum, one more within 0.15 eV of the lowest was also compared on the finer one. The hops include a band down the opening's middle, which r²SCAN+rVV10 climbed with no proposal.", "lab_check": "The barriers are unchecked, as we found no measured one for a metal's passage through a known opening. Against related measurements, mostly on supported sheets or bulk crystals, r²SCAN+rVV10 missed two of our marks. Taking a top under the free atom's energy plus 0.3 eV as passable, it gave 4 of 5 reported outcomes (3 of them inferred with DFT's help), but not the only one that was blocked, Au at bilayer silica. For K on graphene it gave a binding 46% (0.46 eV) stronger, and a height just over 7% lower, than those on graphite, against marks of 25% and 7%. It met our marks on 6 bond lengths in graphene's holes (1.2% off on average; 4 are EXAFS fits of N-doped carbon powders) and on adatoms' sites and magnetism (5 of 6 right, but not Co's site).", "known_errors": "The search can miss a lower path or minimum. A second one, with other random starts and twice the effort, moved 5 of 58 random cases' barriers by over 0.1 eV: one down by 0.4 eV (53%), and four up by 8 to 14%. Another learned potential led DFT to a barrier over 0.1 eV lower in 2 of 27 (by 4 to 5%), and to such a deeper minimum in 1 of 28 (by 7% of its binding). Cells about twice as large moved 10 barriers by 0.05 eV on average (1.5% of their mean, but 45% of the smallest), and their binding energies by up to 7%, though the cases that depend most on the k-mesh weren't among them. In 4 cases VASP, on the same structures, differed by up to 0.02 eV in the barrier (at most 8%) and up to 0.13 eV in the binding energy (29% of that one).", "definitions": "A minimum counts if the guest has pulled none of the sheet's atoms from its place and lies within 3.3 Å of the defect's axis, or else only where no other was found. A landing is the lowest such one that an atom dropped from that side relaxed into, which can lie within the sheet, or at which the proposed paths stopped at over 0.5 Å from the middle on that side, if the way from there has the same top. A barrier is the path's top over that landing, so it leaves out the energy to get away again afterwards. The binding energy is the free atom's and the empty sheet's, less that of the deepest minimum that counts, which needn't lie on the path. A height is over the sheet's middle plane, as that lies about the atom. The solid metal is Mn started in its antiferromagnetic γ form, which in r²SCAN+rVV10 slides to bcc.", "empty_sheet": {"cell": "C66O4", "unstrained_lattice_constant_A": 2.455, "faces_are_alike": true, "widest_straight_channel_radius_to_the_nuclei_A": 1.9, "buckling_A": 0.01, "cell_moment_muB": {"r²SCAN+rVV10": 0.0, "HSE06+rVV10": 0.0, "rev-vdW-DF2": 0.0, "RPBE": 0.0}, "work_function_of_the_upper_face_eV": 3.96, "about": "This is the lowest form that was found from starts near the plain cut. One whose atoms have hopped to other sites could be lower.", "largest_move_as_the_opening_relaxed_A": 0.1}, "free_atom_moment_muB": {"r²SCAN+rVV10": 5.0, "HSE06+rVV10": 5.0, "rev-vdW-DF2": 5.0, "RPBE": 5.0}, "outcome": "In r²SCAN+rVV10 the cell's moment is 5 μB at the upper landing and 3 at the top, so the barrier assumes that the spin changes freely on the way. In its deepest minimum the guest has opened a bond of the sheet, and pushed one O 1.6 Å from its site. That minimum still counts, as each atom keeps at least half of its bonds.", "energies": {"barrier_from_above_eV": {"r²SCAN+rVV10": 1.09, "HSE06+rVV10": 1.56, "rev-vdW-DF2": 0.7, "RPBE": 0.76}, "binding_energy_eV": {"r²SCAN+rVV10": 1.15, "HSE06+rVV10": 0.6, "rev-vdW-DF2": 0.89, "RPBE": 0.38}, "top_over_the_free_atom_eV": {"r²SCAN+rVV10": -0.06, "HSE06+rVV10": 0.95, "rev-vdW-DF2": -0.19, "RPBE": 0.38}, "deepest_minimum_over_the_solid_metal_eV": {"r²SCAN+rVV10": 2.3}, "top_over_the_solid_metal_eV": {"r²SCAN+rVV10": 3.39}, "deepest_minimum_over_an_adatom_on_the_perfect_sheet_eV": {"r²SCAN+rVV10": -0.74, "HSE06+rVV10": -0.57, "rev-vdW-DF2": -0.69, "RPBE": -0.61}, "top_over_an_adatom_on_the_perfect_sheet_eV": {"r²SCAN+rVV10": 0.35, "HSE06+rVV10": 0.98, "rev-vdW-DF2": 0.01, "RPBE": 0.14}}, "agreement": {"barrier_from_above": "The 4 functionals span 0.86 eV (79% of r²SCAN+rVV10's value), and agree on the sign.", "binding_energy": "The 4 functionals span 0.77 eV (67% of r²SCAN+rVV10's value), and agree on the sign.", "top_over_the_free_atom": "The 4 functionals span 1.14 eV, and differ in sign."}, "rates": {"about": "log₁₀ of the passages a second of an atom at the upper landing, by Arrhenius's law with an assumed, and not calculated, attempt frequency of 10¹³ per second. It leaves out getting away on the far side, and the atom's leaving by easier ways.", "at_100_C": {"r²SCAN+rVV10": -1.7, "HSE06+rVV10": -8.1, "rev-vdW-DF2": 3.5, "RPBE": 2.7, "spread_in_decades": 11.6}, "at_400_C": {"r²SCAN+rVV10": 4.8, "HSE06+rVV10": 1.3, "rev-vdW-DF2": 7.8, "RPBE": 7.3, "spread_in_decades": 6.4}}, "landing_from_above": {"height_A": 0.69, "nearest_neighbours_A": {"O": [1.97, 2.1], "C": [2.03, 2.17]}, "guest_hirshfeld_moment_muB": 4.42, "guest_bader_charge_e": 1.29, "sheet_bonds_opened": ["C–O from 1.38 to 2.65 Å"], "largest_move_of_a_sheet_atom_A": 1.61, "cell_moment_muB": {"r²SCAN+rVV10": 5.0, "HSE06+rVV10": 5.0, "rev-vdW-DF2": 5.0, "RPBE": 5.0}, "work_function_of_the_upper_face_eV": 3.97}, "top_of_the_path": {"height_A": -0.34, "nearest_neighbours_A": {"O": [1.8, 1.96], "C": [1.92, 2.16]}, "guest_hirshfeld_moment_muB": 3.46, "guest_bader_charge_e": 1.38, "sheet_bonds_opened": ["C–O from 1.38 to 2.54 Å"], "largest_move_of_a_sheet_atom_A": 1.66, "cell_moment_muB": {"r²SCAN+rVV10": 3.0, "HSE06+rVV10": 3.0, "rev-vdW-DF2": 3.0, "RPBE": 3.0}, "work_function_of_the_upper_face_eV": 4.07, "energy_of_bending_the_sheet_alone_eV": 5.19}, "path": {"about": "From above to below, in r²SCAN+rVV10, without the finer mesh. Energies count from the landing from above, and the images' include the smearing's entropy.", "steps": [{"minimum_eV": 0.0, "height_A": 0.69, "nearest_neighbours_A": {"O": [1.97, 2.1], "C": [2.03, 2.17]}}, {"hop": "climbed", "top_eV": 1.08, "images_height_A": [0.69, -0.09, -0.34, -0.09, 0.01], "images_eV": [0.0, 0.16, 1.08, 0.45, 0.42], "images_cell_moment_muB": [5.0, 5.0, 3.0, 3.0, 3.0]}, {"minimum_eV": 0.42, "height_A": 0.01, "nearest_neighbours_A": {"O": [1.84, 1.84], "C": [1.93, 1.94, 2.28]}}, {"hop": "a copy of another by symmetry", "top_eV": 1.08, "images_height_A": [-0.01, 0.09, 0.34, 0.09, -0.69], "images_eV": [0.42, 0.45, 1.08, 0.16, 0.0], "images_cell_moment_muB": [3.0, 3.0, 3.0, 5.0, 5.0]}, {"minimum_eV": 0.0, "height_A": -0.69, "nearest_neighbours_A": {"O": [1.97, 2.1], "C": [2.03, 2.17]}}], "higher_paths_tops_eV": [1.38, 1.43]}, "structures": {"about": "Cartesian positions in Å, from r²SCAN+rVV10, of the guest and of 24 of the sheet's atoms about its way.", "cell": [[14.728, 0.0, 0.0], [-7.364, 12.755, 0.0], [0.0, 0.0, 14.0]], "empty": ["C -1.78 2.49 0.00", "O -0.58 1.81 0.00", "C -1.82 3.88 0.00", "C 1.82 -3.88 0.00", "O 0.58 -1.81 0.00", "C 1.78 -2.49 0.00", "O 1.86 0.41 0.00", "C 3.04 -0.30 0.00", "C 0.63 2.48 0.00", "C 1.84 1.78 0.00", "C -0.59 4.62 0.00", "C 0.63 3.90 0.00", "C 2.98 -1.72 0.00", "C 3.06 2.49 0.00", "C -4.27 -0.37 0.00", "C -4.30 -1.79 0.00", "C -3.06 -2.49 0.00", "C -3.04 0.30 0.00", "O -1.86 -0.41 0.00", "C -4.24 2.45 0.00", "C -2.98 1.72 0.00", "C -0.63 -3.90 0.00", "C -1.84 -1.78 0.00", "C -0.63 -2.48 0.00"], "landing_from_above": ["Mn -1.09 -0.20 0.25", "C -1.85 2.55 0.29", "O -0.62 1.84 0.24", "C -1.84 3.93 0.22", "C 1.82 -3.90 -0.07", "O 0.59 -1.88 -0.46", "C 1.80 -2.51 -0.19", "O 1.82 0.41 0.09", "C 3.03 -0.31 0.00", "C 0.62 2.51 0.17", "C 1.82 1.79 0.11", "C -0.61 4.65 0.16", "C 0.61 3.92 0.15", "C 2.98 -1.72 -0.08", "C 3.05 2.50 0.09", "C -4.23 -0.33 0.08", "C -4.25 -1.75 -0.18", "C -3.04 -2.50 -0.43", "C -3.03 0.37 0.38", "O -1.63 -0.81 -1.54", "C -4.28 2.50 0.23", "C -3.04 1.78 0.32", "C -0.61 -3.97 -0.18", "C -1.77 -1.93 -0.87", "C -0.60 -2.62 -0.48"], "top_of_the_path": ["Mn -1.27 0.53 -0.49", "C -1.90 2.53 0.02", "O -0.47 1.80 0.77", "C -1.84 3.92 0.12", "C 1.83 -3.89 -0.06", "O 0.60 -1.88 -0.47", "C 1.80 -2.50 -0.19", "O 1.86 0.40 0.16", "C 3.05 -0.31 0.02", "C 0.66 2.47 0.37", "C 1.86 1.78 0.20", "C -0.61 4.62 0.17", "C 0.62 3.90 0.23", "C 2.99 -1.73 -0.08", "C 3.07 2.50 0.13", "C -4.26 -0.34 -0.09", "C -4.26 -1.76 -0.30", "C -3.04 -2.51 -0.46", "C -3.10 0.43 0.06", "O -1.65 -0.84 -1.59", "C -4.34 2.52 0.21", "C -3.12 1.82 0.19", "C -0.61 -3.94 -0.13", "C -1.76 -1.93 -0.82", "C -0.59 -2.59 -0.44"]}, "run_times": ["relaxation with r²SCAN+rVV10 in our DFT code (2 atoms): 4 s on 8 vCPUs (AMD EPYC).", "starting structures, relaxed by the learned potential PET-MAD-S 1.6 (70 atoms): 58 s on 4 vCPUs (AMD EPYC).", "r²SCAN+rVV10 relaxations in our DFT code, with searches for lower electronic states, 12 runs (70 to 71 atoms): 95 to 800 s each on 16 vCPUs (AMD EPYC, Intel Xeon).", "a search for resting places and paths, by the learned potential PET-MAD-S 1.6 (71 atoms): 932 s on 8 vCPUs (AMD EPYC).", "r²SCAN+rVV10 climbing elastic band in our DFT code, with a search for lower electronic states at its top, 5 runs (71 atoms): 529 to 1,305 s each on 16 vCPUs (AMD EPYC, Intel Xeon).", "single points in our DFT code, with searches for lower electronic states, by r²SCAN+rVV10, rev-vdW-DF2, RPBE, 5 runs (1 to 71 atoms): 77 to 404 s each on 16 vCPUs (AMD EPYC, Intel Xeon).", "HSE06+rVV10 single point in our DFT code, started from r²SCAN+rVV10's, with searches for lower electronic states, 4 runs (1 to 71 atoms): 23 to 37 s each on one H200.", "single points in our DFT code, with searches for lower electronic states, by r²SCAN+rVV10 (70 atoms): 204 s on 16 vCPUs (AMD EPYC).", "r²SCAN+rVV10 relaxation of the solid metal in our DFT code (2 atoms): 43 s on 8 vCPUs (AMD EPYC)."]}